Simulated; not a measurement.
{"formula": "NaAlGe2O6", "space_group": "C2/c", "property": "effective masses", "method": {"name": "r²SCAN without spin–orbit coupling or phonons, as the bare bands' conductivity masses, averaged over each edge's carriers at 300 K", "program": "The DFT code and BoltzTraP2 26.3.1", "known_error": "We have no test on bands as narrow as its holes', whose masses depend strongly on the functional, and whose real carriers often hop as small polarons, while in our tests the electrons' masses of 12 semiconductors were 8% off HSE06's."}, "notes": ["A carrier's mass is the harmonic mean over directions.", "The distance to the next band is the least at one k-point, among the states within 0.1 eV of the edge.", "Coordinates of k are in the reciprocal axes of the conventional cell.", "The remaining notes are on the crystal's structure and ground state.", "The gap in r²SCAN is typically 20 to 30% too narrow, by our tests."], "values": {"electron_mass_mₑ": 0.43, "electron_masses_by_direction_mₑ": {"at 8° from c": 0.39, "at 8° from the normal to the bc plane": 0.45, "along b": 0.47}, "electron_density_of_states_mass_mₑ": 0.43, "effective_density_of_conduction_states_at_300_K_per_cm3": 7e+18, "conduction_bottom_at": "Γ", "distance_to_the_next_conduction_band_eV": 1.81, "hole_mass_mₑ": 4.7, "hole_masses_by_direction_mₑ": {"at 4° from a": 2.2, "along b": 9.4, "at 4° from the normal to the ab plane": 12}, "hole_density_of_states_mass_mₑ": 8.7, "effective_density_of_valence_states_at_300_K_per_cm3": 6.4e+20, "valence_top_at": "near k = (1, 0, −0.34)", "distance_to_the_next_valence_band_eV": 0.0}, "structure": {"cell": {"a": 9.905, "b": 10.255, "c": 5.511, "beta": 111.97}, "sites": [["Na", "4e", 0, 0.107, 0.25], ["Al", "4e", 0, 0.7963, 0.25], ["Ge", "8f", 0.1879, 0.417, 0.1885], ["O", "8f", 0.0977, 0.2756, 0.0505], ["O", "8f", 0.1228, 0.0968, 0.6877], ["O", "8f", 0.142, 0.4542, 0.4606]], "relaxed_in": "r²SCAN", "starting_structure": "a calculated one from the Alexandria database"}, "ground_state": {"method": "r²SCAN", "program": "dft", "energy_above_hull_meV_per_atom": 27, "magnetic_order": "none"}, "notes_on_the_results": {"notes": ["The remaining notes are on the crystal's structure and ground state.", "Another structure of this formula, one from our own calculations in space group C2/c too but with its atoms arranged differently, lies 27 meV per atom below the crystal."]}, "run_times": {"this_property": ["r²SCAN single point with band energies, 6 runs (20 atoms, 36 k-points): from 7 s (bands at 48 k-points) to 27 s (bands at 285 k-points) on 16 vCPUs (Intel Xeon), summing to 1.8 min.", "r²SCAN single point with band energies (20 atoms, 36 k-points, bands at 1 k-point): 18 s on 4 vCPUs (Intel Xeon).", "BoltzTraP2, band interpolation and Boltzmann transport (20 atoms, 8 bands, 617 irreducible k-points): 25 s on 4 vCPUs (AMD EPYC).", "Together these used 31 vCPU-minutes."]}}